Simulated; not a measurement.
{"fragment": "NiH(tmeda)Cl", "formula": "NiC6H17N2Cl", "abbreviations": {"tmeda": "tetramethylethylenediamine, C6H16N2"}, "face": "Ni(111)", "about": "Part of a network of reactions for the thermal atomic layer deposition of Ni on itself. The slab was cut from the crystal at rev-vdW-DF2's lattice (a = 3.497 Å), and is 6.1 Å thick, with its lowest 50% of atoms held. It's a magnet in rev-vdW-DF2, with up to 0.7 μB on an atom, and the learned potentials that proposed its structures take no spin. In rev-vdW-DF2's tests of this slab with Cl, CO and an adatom, a finer k-mesh than the energies' moved an energy of adsorption by up to 0.01 eV (0.8%), a wider cell (where the site was the same) by 0.007 eV (0.4%), and more held layers by 0.01 eV (0.6%), where the percentages are of those energies' mean size. r²SCAN+rVV10 makes the clean slab a stronger magnet than rev-vdW-DF2 does (0.81 μB an atom against 0.65), and can stand apart on it: counted from CH₄ and H₂, it puts a C atom 0.48 eV higher, against at most 0.13 on the pure metals without spin.", "method": "Plane-wave PAW DFT. rev-vdW-DF2 made the structures and vibrations, from starts that learned potentials proposed, and r²SCAN+rVV10, optB88-vdW and RPBE are single points on those structures. optB88-vdW is close kin to rev-vdW-DF2, so their agreement shows little, and RPBE has no dispersion, so it binds large fragments too weakly. A star marks what is adsorbed. Each fragment is alone in its cell on a clean face, where a film that grows is crowded and rough. Energies are electronic, with no zero-point energy unless they say so. The slab is Ni100, with its lowest 50 atoms held, in a cell of 1.32 nm² by 25 Å, with a dipole correction. Its k-mesh is 2×2 shifted for structures and 2×2 shifted for energies, which are extrapolated from a Gaussian smearing of 0.2 eV. Each energy had a search for lower electronic states. rev-vdW-DF2's also tested for a magnet, and the other methods have spin only where it found one. Free molecules and solids were relaxed in rev-vdW-DF2 too, in cells and meshes of their own, and each method has one cutoff for them and the slab. Atoms count as bonded within 1.22 times the sum of their covalent radii plus 0.1 Å, and hollows of different stacking aren't told apart. Wavenumbers are with the slab held still, so by the reduced mass the stretch of a bond to one of its atoms is too low, by up to about half where that atom is much the lighter.", "search": "The learned potential PET-MAD relaxed 112 starts, which were made by docking it at random sites. It then tried 96 changes to the lowest. Another learned potential relaxed 144 more starts. DFT relaxed 3 of the proposed structures.", "known_errors": ["Against 9 binding energies of H, O and small molecules on Ru, Rh and Ir, derived from measurements, the mean absolute error was 0.33 eV (29% of the mean size) in rev-vdW-DF2, 0.49 (43%) in r²SCAN+rVV10, 0.33 (29%) in optB88-vdW and 0.29 (25%) in RPBE. In rev-vdW-DF2, all of them were too strong. RPBE's error is mostly that of NH₃ and two alkanes, which it binds too weakly or not at all. In rev-vdW-DF2, 7 differences between them of over 0.2 eV (0.61 on average) were 25% off, and 100% had the right sign. So rev-vdW-DF2 missed our pass mark (0.2 eV and 25%, with differences under 50% off and 85% right in sign). Trends between faces are barely tested. No measured case had a halogen, a precursor or a large ligand, or was on Mo or a compound.", "In all 26 whole reactions that were checked against tabulated enthalpies (of metal halides, carbonyls and RuO₄), all four methods put the way from the gaseous precursor to the film too far uphill, by a mean 1.6 to 1.9 eV a molecule (47% to 57% of the mean size). Their spread doesn't show this error, and how it's shared among the steps is unknown.", "A random 75 early fragments were searched again, about three times as hard and from another seed. In rev-vdW-DF2 that found a state over 0.1 eV lower (3% of a mean formation energy) in 6 of them, by at most 0.8 eV. The larger ones among them had had about 50 to 65 starts on PET-MAD, where later ones have 112."], "first_starts_that_became_something_else_on_PET-MAD": {"NiH(tmeda)* + Cl*": 80, "Ni(tmeda)* + Cl* + H*": 9, "Ni(CH3N(CH2)CH3)2Cl* + H*": 1}, "formation_energy_eV": {"reaction": "Ni(solid) + 6 CH4(g) + 2 NH3(g) + HCl(g) → NiH(tmeda)Cl* + 7 H2(g)", "rev-vdW-DF2": 2.56, "r²SCAN+rVV10": 2.71, "optB88-vdW": 2.37, "RPBE": 6.19, "range": "3.82 eV, 110% of their mean size (0.34 eV without RPBE)", "signs": "agree"}, "in_rev-vdW-DF2": {"bonded": "Ni to 3 Ni; Cl to 3 Ni; H to 2 Ni", "bonds_to_the_slab_Å": {"Ni1–Ni(s)": [2.38, 2.46, 2.5], "Cl26–Ni(s)": [2.32, 2.32, 2.46], "H27–Ni(s)": [1.76, 1.8]}, "own_bonds_Å": {"Ni1–N6": 2.1, "C2–N6": 1.48, "N6–C7": 1.48, "N6–C11": 1.48, "C11–C14": 1.51, "Ni1–N17": 2.12, "C14–N17": 1.49, "N17–C18": 1.48, "N17–C22": 1.48, "Ni1–Cl26": 2.55, "Ni1–H27": 1.67}, "bader_charge_e": -0.1, "bader_charges_e": {"Ni1": 0.46, "C2": 0.29, "N6": -0.93, "C7": 0.29, "C11": 0.31, "C14": 0.31, "N17": -0.93, "C18": 0.29, "C22": 0.29, "Cl26": -0.52}, "work_function_eV": {"clean": 5.34, "with_it": 3.56}, "d_band_centre_of_the_bonded_atoms_when_clean_eV": -1.46, "moment_of_the_cell_μB": {"clean": 64.57, "with_it": 64.35}, "largest_move_of_a_slab_atom_Å": 0.08, "wavenumbers_cm-1": "44 53 65 69 91 101 107 114 130 180 197 207 210 221 238 251 275 288 296 309 369 394 434 439 444 460 476 580 758 786 921 929 935 983 990 999 1025 1045 1069 1076 1081 1104 1141 1165 1192 1219 1222 1262 1268 1332 1365 1383 1385 1408 1413 1418 1420 1421 1424 1434 1436 1443 1446 1449 1455 2877 2879 2881 2886 2891 2905 2954 2956 2974 2977 2986 3001 3018 3030 3038 3042", "structure_Å": "Ni1 0.00 0.00 2.00; C2 -2.62 -0.73 3.39; H3 -2.99 -1.20 2.47; H4 -2.85 0.34 3.35; H5 -3.12 -1.19 4.26; N6 -1.16 -0.93 3.48; C7 -0.89 -2.39 3.49; H8 0.19 -2.59 3.47; H9 -1.34 -2.86 4.38; H10 -1.32 -2.83 2.58; C11 -0.66 -0.29 4.72; H12 -1.08 0.73 4.75; H13 -1.03 -0.83 5.61; C14 0.85 -0.24 4.73; H15 1.22 0.23 5.66; H16 1.27 -1.26 4.70; N17 1.37 0.49 3.54; C18 2.76 0.07 3.29; H19 3.39 0.26 4.18; H20 3.17 0.65 2.44; H21 2.79 -0.99 3.02; C22 1.36 1.95 3.78; H23 1.66 2.47 2.86; H24 0.36 2.29 4.06; H25 2.07 2.20 4.60; Cl26 -1.36 2.16 1.89; H27 1.10 -0.88 1.11; Ni(s) 1.16 0.60 0.00; Ni(s) -0.12 -1.57 0.05; Ni(s) -1.38 0.55 0.03; Ni(s) -0.07 2.77 0.06; Ni(s) -2.63 2.76 0.04; Ni(s) 2.37 -1.56 0.02"}, "doubts": ["Some of these results are doubtful; see the notes after them."], "notes_on_the_results": {"doubts": ["In DFT 1 of its 3 starts didn't stay whole, and the lowest of those became NiH(tmeda)* + Cl*, so this minimum may be a high and short-lived one, whose energy is no guide to how strongly the face binds it."]}, "run_times": ["a search for a fragment's poses with the learned potential PET-MAD (127 atoms): 1,442 s on 16 vCPUs (AMD EPYC).", "relaxations with a learned potential, and not DFT (127 atoms): 30 s on one shared H100.", "rev-vdW-DF2 relaxation of a slab, 4 runs (100 to 127 atoms): 535 to 1,628 s each on 16 vCPUs (AMD EPYC, Intel Xeon).", "rev-vdW-DF2 single point on a slab, with a search for lower electronic states, 3 runs (100 to 127 atoms): 329 to 577 s each on 16 vCPUs (AMD EPYC, Intel Xeon).", "r²SCAN+rVV10 single point on a slab, with a search for lower electronic states, 2 runs (100 to 127 atoms): 732 to 876 s each on 16 vCPUs (AMD EPYC, Intel Xeon).", "optB88-vdW single point on a slab, with a search for lower electronic states, 2 runs (100 to 127 atoms): 452 to 526 s each on 16 vCPUs (AMD EPYC, Intel Xeon).", "RPBE single point on a slab, with a search for lower electronic states, 2 runs (100 to 127 atoms): 389 to 780 s each on 16 vCPUs (Intel Xeon).", "rev-vdW-DF2 force constants of an adsorbate by finite differences in the DFT code, 5 runs (127 atoms): 1,306 to 5,574 s each on 16 vCPUs (AMD EPYC, Intel Xeon)."]}